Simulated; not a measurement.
{"formula": "Na2SrUTe4", "space_group": "I-4m2", "property": "effective masses", "method": {"name": "r²SCAN+rVV10 without spin–orbit coupling or phonons, as the bare bands' conductivity masses, averaged over each edge's carriers at 300 K", "program": "The DFT code and BoltzTraP2 26.3.1"}, "notes": ["A carrier's mass is the harmonic mean over directions.", "The distance to the next band is the least at one k-point, among the states within 0.1 eV of the edge.", "The masses are averaged over magnetic domains.", "The moments are held in their order, which a real crystal may have lost at 300 K. Another order, even of nearly the same energy, can halve or double a heavy mass.", "In reality an actinide's 5f bands are much changed by spin–orbit coupling and by correlation, which are left out, so the figures for any edge that is made of them are only a rough guide.", "The remaining notes are on the crystal's structure and ground state.", "A partly filled 5f shell has several states in r²SCAN, and a calculation can end in one that is up to 0.1 eV per atom above the lowest, with another gap and another ranking of the magnetic orders.", "The ground state's moments on uranium are the spins alone, without the orbital moments that spin–orbit coupling brings. The real moments on uranium, and their order, may be quite different, or they may vanish.", "With moments on an open 5f shell, the gap in r²SCAN+rVV10 was typically one to two thirds of HSE06's in our tests, both without spin–orbit coupling, which may narrow them.", "With spin–orbit coupling a gap in r²SCAN+rVV10 is usually too narrow, so it needn't be nearer the real one than the gap without.", "r²SCAN+rVV10 can choose the wrong magnetic order, or give one to a crystal that really has none."], "caution": "Some of these results are doubtful; see the notes after them.", "values": {"electron_mass_mₑ": 4.7, "electron_masses_by_direction_mₑ": {"in the ab plane": 3.7, "along c": 11}, "electron_density_of_states_mass_mₑ": 6.0, "effective_density_of_conduction_states_at_300_K_per_cm3": 3.7e+20, "distance_to_the_next_conduction_band_of_its_spin_eV": 0.36, "hole_mass_mₑ": 4.2, "hole_masses_by_direction_mₑ": {"in the ab plane": 3.1, "along c": 15}, "hole_density_of_states_mass_mₑ": 3.4, "effective_density_of_valence_states_at_300_K_per_cm3": 1.6e+20, "distance_to_the_next_valence_band_of_its_spin_eV": 0.04}, "structure": {"cell": {"a": 6.374, "c": 13.067}, "sites": [["Na", "2a", 0, 0, 0], ["Na", "2c", 0, 0.5, 0.25], ["Sr", "2b", 0, 0, 0.5], ["U", "2d", 0, 0.5, 0.75], ["Te", "4e", 0, 0, 0.2484], ["Te", "4f", 0, 0.5, 0.5208]], "relaxed_in": "r²SCAN+rVV10", "starting_structure": "a calculated one from the Alexandria database"}, "ground_state": {"method": "r²SCAN+rVV10", "program": "dft", "energy_above_hull_meV_per_atom": 48, "magnetic_order": "antiferromagnetic"}, "notes_on_the_results": {"notes": ["HSE06 puts a band edge in another valley, so the masses may differ from these.", "The gap of these bands, 0.54 eV, is well under HSE06's, 1.50, so their edges may be other states than the real ones, or have other shapes.", "The magnetic cell is twice as large as the crystal's primitive cell. That folds the bands, so the next band can be the same one, brought from another wavevector.", "The remaining notes are on the crystal's structure and ground state.", "In its magnetic order, a distortion strains the crystal by up to 0.2%, which is averaged out in the structure that is given."], "on_the_method": {"known_error": "We have no test on magnets or on bands as narrow as its electrons' and holes', whose masses depend strongly on the functional, and whose real carriers often hop as small polarons."}}, "run_times": {"this_property": ["r²SCAN+rVV10 single point with band energies, 6 runs (16 atoms, 81 k-points, spin-polarised): from 77 s (bands at 1 k-point) to 5.5 min (bands at 320 k-points) on 16 vCPUs (Intel Xeon), summing to 21 min.", "BoltzTraP2, band interpolation and Boltzmann transport (16 atoms, 12 bands, 485 irreducible k-points): 7 s on 4 vCPUs (AMD EPYC).", "Together these used 5.5 vCPU-hours."]}}